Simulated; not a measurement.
{"formula": "TaCoSn", "space_group": "F-43m", "property": "relaxed structure and formation energy", "method": {"name": "r²SCAN", "program": "dft", "known_error": "On alloys and other crystals with few anions or none in our tests, it missed measured formation enthalpies by 0.05 eV per atom and volumes by 1.5% on average."}, "notes": ["A learned potential took the relaxation's first steps, and DFT finished it. No distortion of lower symmetry was looked for, except any that an order of spins or orbitals brings, so the crystal may be unstable against one.", "The values with spin–orbit coupling rest on a further run, with no atom moved. All the others leave it out.", "The hull is built from a list of measured and predicted phases of these elements, in the same method. Most of those were relaxed by a learned potential and then loosely by DFT, which in a few left the potential's cell as it was.", "In our tests the cohesive energies of 22 transition metals missed by 0.4 eV per atom on average, and a compound carries its elements' errors in proportion.", "Our list of phases has no other structure of this formula, so none was compared.", "r²SCAN puts the magnetic metals Cr, Fe and Co too low in energy beside many of their compounds, so one that has been made can seem unstable, most of all where that element is among its competing phases. In our tests, the formation energies of CoSb, Co₂P, Zr₂Co, HfCo₂, FeGe, FeSi and Cr₃Si lay about 0.1 to 0.2 eV per atom above measured ones, but those of Pt's alloys with Cr or Fe (CrPt₃, FePt, FePt₃ and Fe₃Pt) lay about as far below.", "In an intermetallic compound, boride, carbide or silicide of a transition metal, the gap in r²SCAN can be too wide as well as too narrow."], "values": {"formation_energy_eV_per_atom": -0.248, "energy_above_hull_meV_per_atom": 0, "cohesive_energy_eV_per_atom": 5.56, "band_gap_eV": 1.21, "gap_is_direct": false, "least_direct_gap_eV": 1.75, "density_g_per_cm3": 11.48, "volume_Å3_per_atom": 17.28, "magnetic_order": "none", "formation_energy_with_spin_orbit_eV_per_atom": -0.246, "band_gap_with_spin_orbit_eV": 1.19, "least_direct_gap_with_spin_orbit_eV": 1.55, "dimensions_of_bonding": 3, "is_polar": false, "nearest_neighbours_Å": {"Co–Sn": 2.56, "Ta–Co": 2.56}, "neighbours": {"Ta": "4 Co at 2.56 Å and 6 Sn at 2.96 Å", "Co": "4 Sn at 2.56 Å and 4 Ta at 2.56 Å", "Sn": "4 Co at 2.56 Å and 6 Ta at 2.96 Å"}, "lowest_mixture_of_other_formulas": [{"formula": "TaCo", "space_group": "Pm-3m", "share_of_atoms": 0.667, "formation_energy_eV_per_atom": -0.207, "structure_is_from": "the Materials Project"}, {"formula": "Sn", "share_of_atoms": 0.333}], "energy_above_that_mixture_meV_per_atom": -110}, "structure": {"cell": {"a": 5.919}, "sites": [["Ta", "4a", 0, 0, 0], ["Co", "4c", 0.25, 0.25, 0.25], ["Sn", "4b", 0.5, 0.5, 0.5]], "relaxed_in": "r²SCAN", "before_relaxation": {"source": "a calculated one from the Materials Cloud three-dimensional crystals database, as copied in the data set Massive Atomic Diversity", "space_group": "F-43m", "cell": {"a": 5.889}, "sites": [["Ta", "4a", 0, 0, 0], ["Co", "4c", 0.25, 0.25, 0.25], ["Sn", "4b", 0.5, 0.5, 0.5]]}}, "notes_on_the_results": {"notes": ["The formation energy is relative to bcc Ta, ferromagnetic fcc Co (lower in r²SCAN than its usual form) and grey Sn.", "The relaxed crystal is itself among the listed phases, one built by analogy with a form of NbCoSn.", "No moments survive from a start with parallel spins.", "The band gap is indirect, from L to X. The least direct gap lies at a point near k = (1, 0.17, 0). Here k is in the reciprocal axes of the conventional cell."]}, "run_times": {"relaxation_and_ground_state": ["r²SCAN single point, 3 runs (3 atoms): from 2 s (9×9×9 k-mesh) to 4 s (6×6×6 k-mesh, spin-polarised) on 4 vCPUs, summing to 8 s.", "r²SCAN relaxation (3 atoms, 6×6×6 k-mesh, 4 steps): 5 s on 4 vCPUs (AMD EPYC).", "r²SCAN single point with band energies, 2 runs (3 atoms, 6×6×6 k-mesh): 3 s (bands at 47 k-points) and 3 s (bands at 17 k-points) on 4 vCPUs (AMD EPYC).", "r²SCAN+SOC single point with band energies (3 atoms, 5×5×5 k-mesh, bands at 10 k-points): 7 s on 4 vCPUs (Intel Xeon).", "Together these used 1.7 vCPU-minutes."]}}